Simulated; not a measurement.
{"formula": "Pd3Sn", "space_group": "Pm-3m", "property": "the formation energy and the cohesive energy", "method": {"name": "the RPA on formation and cohesion, starting from the crystal as relaxed in r²SCAN", "program": "VASP 6.6.1", "as_run": ["VASP calculated the energy by the RPA, with exact exchange, on r²SCAN's orbitals, for the structure that r²SCAN relaxed, and moved no atom."], "by_quantity": ["formation energy: RPA; from white Sn", "cohesive energy: RPA"], "in_general": "Exact exchange plus correlation in the random-phase approximation (RPA), on r²SCAN's orbitals, for the relaxed crystal, its elements and most free atoms, without vibrations. It takes metals and magnets. In our tests it missed 41 measured formation enthalpies by 0.05 eV per atom on average, and r²SCAN by 0.07. Twelve light insulators' cohesive energies were 0.1 to 0.4 eV per atom below the measurements in Goldzak et al. (2022). VASP gives the exchange and correlation energies. In a second check, our DFT code repeats them for the crystal and most elements, but no free atom. Our own scripts combine and extrapolate runs with several cutoffs, k-meshes, boxes and frozen cores.", "caveats": ["The error is judged from the changes with the k-mesh and from tests against a second program. The cohesive energy's error also has an allowance for the free atoms, which is largest, and partly a guess, for an open d shell. Both errors leave out the RPA's own error.", "The RPA's orbitals, r²SCAN's and not PBEsol's, were chosen here partly because they matched measured energies and volumes slightly better, in tests that may have included this crystal."]}, "notes": ["VASP calculated the energy by the RPA, with exact exchange, on r²SCAN's orbitals, for the structure that r²SCAN relaxed, and moved no atom.", "The error is judged from the changes with the k-mesh and from tests against a second program. The cohesive energy's error also has an allowance for the free atoms, which is largest, and partly a guess, for an open d shell. Both errors leave out the RPA's own error. Between two forms of one formula the elements cancel, which usually leaves an error of 0.01 to 0.025 eV per atom. The calculations went as far as 125 k-points for Pd₃Sn."], "structure": {"cell": {"a": 4.002}, "sites": [["Pd", "3c", 0, 0.5, 0.5], ["Sn", "1a", 0, 0, 0]], "relaxed_in": "r²SCAN", "starting_structure": "a measured one from the Crystallography Open Database"}, "values": {"formation_energy_by_the_RPA_in_eV_per_atom": "-0.58 (from white Sn)", "cohesive_energy_by_the_RPA_in_eV_per_atom": 4.08}, "notes_on_the_results": {"notes": ["Formation energy by the RPA: −0.58 ± 0.03 eV per atom, from fcc Pd (space group Fm-3m) and white Sn (space group I4_1/amd), whose energies were found beforehand. Solid Pd and Sn are as r²SCAN+rVV10 relaxed them.", "r²SCAN itself gives a formation energy of −0.500 eV per atom, from grey Sn (space group Fd-3m). From the RPA's forms of the elements, without the false moments that it gives metallic Pd, it would give about −0.54.", "Cohesive energy by the RPA: 4.08 ± 0.09 eV per atom, from free atoms, without zero-point motion. For comparison, it gives 3.57 for fcc Pd and 3.28 for white Sn, in eV per atom.", "r²SCAN itself gives a cohesive energy of 4.39 eV per atom. On the same structure as the RPA, exact exchange alone gives 0.6 eV per atom. All of these leave out spin–orbit coupling, which lowers a free atom of Sn, whose shell is open. That alone would make a measured cohesive energy lower, by up to about 0.08 eV per atom."], "on_the_method": {"uncertainty_of_the_calculation": {"formation energy": "0.03 eV per atom", "cohesive energy": "0.09 eV per atom"}}}, "run_times": {"this_calculation": ["Choice of k-meshes: 1 s on 4 vCPUs (AMD EPYC).", "VASP, r²SCAN ground state (4 atoms, 18×18×18 k-mesh): 2.4 min on 16 vCPUs (AMD EPYC).", "VASP, RPA@r²SCAN total energy with its ground state (4 atoms, 3×3×3 k-mesh, 460 eV cutoff, all bands, 307 eV response cutoff): 8.8 min on 32 vCPUs (Intel Xeon).", "VASP, EXX@r²SCAN energy with its ground state, 2 runs (4 atoms, 3×3×3 k-mesh): 21 to 28 s each on 16 vCPUs.", "VASP, RPA@r²SCAN total energy at reduced cutoffs with its ground state, 2 runs (4 atoms, 380 eV cutoff, bands to 220 eV, 150 eV response cutoff): 63 s (3×3×3 k-mesh) and 5.5 min (4×4×4 k-mesh) on 16 vCPUs.", "VASP, RPA@r²SCAN total energy at reduced cutoffs with its ground state (4 atoms, 5×5×5 k-mesh, 380 eV cutoff, bands to 220 eV, 150 eV response cutoff): 7.7 min on 32 vCPUs (AMD EPYC).", "Together these used 11 vCPU-hours."]}}